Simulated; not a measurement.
{"formula": "SrGaN", "space_group": "P4/nmm", "property": "Bader charges", "method": {"name": "r²SCAN, with Bader's analysis of the density", "program": "our DFT code", "known_error": "In our tests on over 100 crystals, our DFT code's and VASP's mean charges of an element differed by 0.01 e in the median, and by about 0.3 e at most, in perchlorates, where our DFT code's match a calculation with all the electrons."}, "notes": ["A Bader charge is not an oxidation state: in a salt it's usually smaller, and in an alloy it also counts how the atoms share the space.", "Our own script averages the atoms' charges, and gives any maximum of the density on a bond between two like atoms of a non-metal or metalloid to those atoms.", "Electrons between the atoms, as in an electride, count as an atom's unless the density has a maximum there."], "structure": {"origin_choice": 2, "cell": {"a": 3.805, "c": 7.744}, "sites": [["Sr", "2c", 0.25, 0.25, 0.1567], ["Ga", "2c", 0.25, 0.25, 0.5813], ["N", "2c", 0.25, 0.25, 0.8188]], "relaxed_in": "r²SCAN", "starting_structure": "a calculated one, made by putting other elements into a structure from the Materials Project or the Crystallography Open Database and relaxing it with the learned potential PET-OMat"}, "values": {"mean_charges_e": {"Sr": 1.46, "Ga": 0.29, "N": -1.75}, "mean_basin_volumes_Å3": {"Sr": 17.5, "Ga": 20.1, "N": 18.4}}, "ground_state": {"method": "r²SCAN", "program": "our DFT code", "energy_above_hull_meV_per_atom": 22, "magnetic_order": "none"}, "run_times": {"this_property": ["Our DFT code, r²SCAN single point with Bader charges (6 atoms, 810 k-points): 11 s on 4 vCPUs (AMD EPYC)."]}}